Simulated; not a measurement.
{"formula": "K2ReBr6", "space_group": "Fm-3m", "property": "band gap", "method": {"name": "HSE06, without phonons or spin–orbit coupling", "program": "dft", "known_error": "In our one test on a magnet of a 4d or 5d metal HSE06's gap was about 2 eV wider than the measured one, and in 44 magnetic insulators of 3d metals it missed by 0.7 eV on average."}, "notes": ["Whether the gap is direct is judged in the zone of the magnetic cell, which is twice as large as the crystal's primitive cell and folds its bands.", "Excitations within a partly filled d shell can absorb light far below this gap.", "Spin–orbit coupling, which is left out, may change this gap.", "The remaining notes are on the crystal's structure and ground state.", "The magnetic orders were compared without spin–orbit coupling, which is strong on Re, and can change which is lowest.", "r²SCAN+rVV10 can choose the wrong magnetic order, or give one to a crystal that really has none."], "values": {"band_gap_eV": 2.51, "gap_type": "indirect", "least_direct_gap_eV": 2.77, "band_gap_with_spin_orbit_eV": null}, "structure": {"cell": {"a": 10.303}, "sites": [["K", "8c", 0.25, 0.25, 0.25], ["Re", "4a", 0, 0, 0], ["Br", "24e", 0.2439, 0, 0]], "relaxed_in": "r²SCAN+rVV10", "starting_structure": "a measured one from the Crystallography Open Database"}, "ground_state": {"method": "r²SCAN+rVV10", "program": "dft", "energy_above_hull_meV_per_atom": 0, "band_gap_eV": 1.54, "band_gap_with_spin_orbit_eV": 1.53, "magnetic_order": "antiferromagnetic"}, "notes_on_the_results": {"notes": ["HSE06 with spin–orbit coupling isn't set up here for magnets. The change that the coupling makes in r²SCAN+rVV10 would leave a gap of 2.50 eV, but what it does to this partly filled shell there needn't hold in HSE06."]}, "run_times": {"this_property": ["HSE06 single point with band energies (18 atoms, 18 k-points, bands at 6 k-points, spin-polarised): 42 s on 16 vCPUs (AMD EPYC)."]}}